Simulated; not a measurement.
{"formula": "LaYMo2Si2C", "space_group": "Cm", "property": "orbital make-up of the electronic states", "method": {"name": "r²SCAN, with Löwdin's projections of the states", "program": "our DFT code", "known_error": "In our tests on 61 crystals, our DFT code and VASP agreed within 0.05 eV on a centre and 1 point on a share nine times in ten, but another choice of orbitals often changes a share by 10 to 60% of itself, and typically moves a centre by 0.1 eV, or by 0.3 for an early metal's d and 0.7 for a metal's p."}, "notes": ["Our DFT code projects the states on free atoms' orbitals, made orthogonal by Löwdin's method, and our own script averages over energy, so counts and shares are approximate.", "A shell's centre is the mean energy of the middle 80% of its filled states, over all its element's atoms, and its marks are the means around their 10% and 90% points. Its count includes its share of the bonds, so a formally empty shell has one too.", "Densities of states are of both spins, and are converged to about 5%, except beside narrow peaks and in dips. Those at the Fermi level are averaged over about 0.1 eV, so beside a steep edge they take in its tail.", "The rest of the states lies in shells that aren't named, such as most elements' outer s, or in no orbital, as between the atoms. Most metals' empty p shells aren't projected on, so their neighbours' counts and shares take in part of that weight.", "The d shells of La and Y are wide enough to take in part of the neighbours' states, so their weight in the filled states and at the Fermi level can be too high.", "The f shell of La is empty in the free atom, so its count is mixed in from other states, and its weight in the filled states and at the Fermi level depends much on the projection."], "structure": {"cell": {"a": 11.238, "b": 3.909, "c": 7.326, "beta": 126.16}, "sites": [["La", "2a", 0, 0, 0], ["Y", "2a", 0.1509, 0, 0.5964], ["Mo", "2a", 0.3738, 0, 0.2241], ["Mo", "2a", 0.7841, 0, 0.3843], ["Si", "2a", 0.4434, 0, 0.6251], ["Si", "2a", 0.7112, 0, 0.974], ["C", "2a", 0.5818, 0, 0.3152]], "relaxed_in": "r²SCAN", "starting_structure": "a calculated one from the Open Quantum Materials Database"}, "values": {"filled_shells": {"La 5d": {"electrons_per_atom": 2.2, "centre_eV": null, "lower_mark_eV": null, "upper_mark_eV": -0.4}, "La 4f": {"electrons_per_atom": 0.2, "centre_eV": -1.94, "lower_mark_eV": -5.5, "upper_mark_eV": -0.3}, "Y 4d": {"electrons_per_atom": 1.9, "centre_eV": null, "lower_mark_eV": null, "upper_mark_eV": -0.5}, "Mo 4d": {"electrons_per_atom": 5.2, "centre_eV": -2.48, "lower_mark_eV": -5.4, "upper_mark_eV": -0.6}, "Si 3p": {"electrons_per_atom": 2.9, "centre_eV": -2.9, "lower_mark_eV": -5.6, "upper_mark_eV": -1.1}, "C 2p": {"electrons_per_atom": 3.2, "centre_eV": -3.22, "lower_mark_eV": -4.4, "upper_mark_eV": -1.3}}, "states_at_the_fermi_level_per_eV_per_atom": 0.22, "mean_states_per_eV_per_atom_in_ranges_from_the_fermi_level": {"−1.5 to 0 eV": 0.59, "−0.3 to 0 eV": 0.45, "0 to 0.3 eV": 0.18, "0 to 1.5 eV": 0.56}, "shares_at_the_fermi_level_percent": {"Mo 4d": 57, "La 5d": 14, "Y 4d": 12, "Si 3p": 7, "C 2p": 2, "La 4f": 2, "the rest": 6}, "states_at_the_fermi_level_per_eV_per_atom_of_its_element": {"La 5d": 0.22, "La 4f": 0.033, "Y 4d": 0.19, "Mo 4d": 0.44, "Si 3p": 0.052, "C 2p": 0.038}}, "ground_state": {"method": "r²SCAN", "program": "our DFT code", "energy_above_hull_meV_per_atom": 16, "magnetic_order": "none"}, "notes_on_the_results": {"notes": ["Part of La 5d lies far down, among the s bands, which pull its lower mark down to −7.9 eV, and can pull its centre too, which comes out at −2.55 eV, so neither is given as a value.", "Part of Y 4d lies far down, among the s bands, which pull its lower mark down to −8.1 eV, and can pull its centre too, which comes out at −2.53 eV, so neither is given as a value.", "Energies are from the Fermi level, and states are counted down to −12 eV, or −17 for La 5d, Y 4d, Mo 4d, Si 3p and C 2p. A shell may have gaps between its marks, so its centre is a mean and needn't be a level. Weight in a distant band can pull a mark far out, and the centre too.", "Within 1.5 eV of the Fermi level the density of states, per eV and atom and averaged over about 0.1 eV, is highest (0.84) at the lower end of that range. Within 1.5 eV of the Fermi level it is lowest (0.17) at +0.10 eV."]}, "run_times": {"this_property": ["Our DFT code, r²SCAN single point with density of states (7 atoms, 10×10×10 k-mesh, 19×19×19 k-mesh for the density of states): 90 s on 16 vCPUs (AMD EPYC)."]}}